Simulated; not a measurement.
{"formula": "KNdS2", "space_group": "R-3m", "property": "infrared spectrum", "method": {"name": "r²SCAN+rVV10, from the harmonic vibrations at Γ and the Born charges, with the response to a field in r²SCAN", "program": "our DFT code", "known_error": "In our tests of r²SCAN on 200 measured infrared and Raman lines of 41 crystals, half of the frequencies were within 1.6% and nine in ten within 7%, soft ones worst, but no intensity was compared with a measurement; none of those tests used our PAW files with 4f in the core."}, "notes": ["By symmetry, the optical modes are A1g + Eg, seen in Raman spectra alone; and 2A2u + 2Eu, seen in infrared spectra alone.", "Only a few kinds of bond are examined in naming a mode's motion, so it may also stretch others.", "The lines are at their harmonic, transverse frequencies. Stability away from Γ wasn't calculated. Intensities are areas, averaged over directions and for a mole of the formula as it's written. A relative one has the largest as 100, and is null where symmetry forbids the line. Brackets give the direction of the field that is absorbed. Only the main shares of the kinetic energy are given.", "The remaining notes are on the crystal's structure and ground state.", "Nd is calculated as trivalent, with its 4f electrons held in the core, so their moment and levels are left out. Its PAW file is pslibrary's, regenerated with an added f projector that was set by agreement with VASP.", "The gap in r²SCAN+rVV10 is usually too narrow, but the 4f levels that are left out, above all Pr's and Tb's, can really lie inside a wide gap, and make the real one narrower still."], "caution": "The crystal's structure or ground state is in some doubt; see the notes after the results.", "values": {"infrared_active_lines": 4, "strongest_line_cm-1": 176, "its_intensity_km_per_mol": 1211, "total_intensity_km_per_mol": 1529, "highest_polar_longitudinal_frequency_cm-1": 296, "lines": [{"frequency_cm-1": 103, "symmetry": "Eu (⊥ c)", "relative_intensity": 1, "raman_active": false, "kinetic_energy": "K 75%, Nd 25%"}, {"frequency_cm-1": 164, "symmetry": "A2u (∥ c)", "relative_intensity": 8, "raman_active": false, "kinetic_energy": "K 84%"}, {"frequency_cm-1": 176, "symmetry": "Eu (⊥ c)", "relative_intensity": 100, "raman_active": false, "kinetic_energy": "S 74%, Nd 17%", "motion": "stretches Nd–S"}, {"frequency_cm-1": 211, "symmetry": "Eg", "relative_intensity": null, "raman_active": true, "kinetic_energy": "S 100%", "motion": "stretches Nd–S"}, {"frequency_cm-1": 231, "symmetry": "A2u (∥ c)", "relative_intensity": 17, "raman_active": false, "kinetic_energy": "S 67%, Nd 33%", "motion": "stretches Nd–S"}, {"frequency_cm-1": 263, "symmetry": "A1g", "relative_intensity": null, "raman_active": true, "kinetic_energy": "S 100%"}]}, "structure": {"cell": {"a": 4.17, "c": 21.857}, "sites": [["K", "3a", 0, 0, 0], ["Nd", "3b", 0, 0, 0.5], ["S", "6c", 0, 0, 0.237]], "relaxed_in": "r²SCAN+rVV10", "starting_structure": "a measured one from the Crystallography Open Database"}, "ground_state": {"method": "r²SCAN+rVV10", "program": "our DFT code", "energy_above_hull_meV_per_atom": 0, "magnetic_order_without_4f_moments": "none"}, "notes_on_the_results": {"notes": ["The Born charges, as means over directions and each element's atoms, are 1.22 for K, 3.65 for Nd and −2.43 for S. A line's dipole needn't follow from the mean Born charges, since their principal values run from 1.01 to 1.64 for K, from 2.03 to 4.46 for Nd and from −2.73 to −1.84 for S.", "The remaining notes are on the crystal's structure and ground state.", "Learned potentials relaxed some other structures of this formula and put them higher, and DFT didn't calculate them, so one may still be lower."]}, "run_times": {"this_property": ["Our DFT code, r²SCAN+rVV10 finite-difference Γ-point phonons with their ground state (4 atoms, 108 k-points): 3.5 min on 4 vCPUs (AMD EPYC).", "Our DFT code, r²SCAN DFPT permittivity and Born charges with their ground state (4 atoms, 108 k-points, 144-point k-mesh for the field's response in a reduced basis, 400-point k-mesh for the sum of the electric susceptibility): 47 s on 4 vCPUs (AMD EPYC).", "Together these used 17 vCPU-minutes."]}}